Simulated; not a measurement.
{"formula": "CaGa2O4", "space_group": "Pna2_1", "property": "effective masses", "method": {"name": "r²SCAN without spin–orbit coupling or phonons, as the bare bands' conductivity masses, averaged over each edge's carriers at 300 K", "program": "The DFT code and BoltzTraP2 26.3.1", "known_error": "We have no test on bands as narrow as its holes', whose masses depend strongly on the functional, and whose real carriers often hop as small polarons, while in our tests the electrons' masses of 12 semiconductors were 8% off HSE06's."}, "notes": ["A carrier's mass is the harmonic mean over directions.", "The distance to the next band is the least at one k-point, among the states within 0.1 eV of the edge.", "Coordinates of k are in the reciprocal axes of the conventional cell.", "The remaining notes are on the crystal's structure and ground state.", "The gap in r²SCAN is typically 20 to 30% too narrow, by our tests."], "values": {"electron_mass_mₑ": 0.38, "electron_masses_by_direction_mₑ": {"along c": 0.36, "along a": 0.37, "along b": 0.4}, "electron_density_of_states_mass_mₑ": 0.37, "effective_density_of_conduction_states_at_300_K_per_cm3": 5.7e+18, "conduction_bottom_at": "Γ", "distance_to_the_next_conduction_band_eV": 1.69, "hole_mass_mₑ": 14, "hole_masses_by_direction_mₑ": {"along b": 9.2, "along c": 17, "along a": 19}, "hole_density_of_states_mass_mₑ": 15, "effective_density_of_valence_states_at_300_K_per_cm3": 1.4e+21, "valence_top_at": "zone-boundary point k = (0, 0, 0.5)", "distance_to_the_next_valence_band_eV": 0.0}, "structure": {"cell": {"a": 10.329, "b": 7.727, "c": 9.133}, "sites": [["Ca", "4a", 0.1144, 0.0027, 0], ["Ca", "4a", 0.1796, 0.4933, 0.0482], ["Ga", "4a", 0.094, 0.6853, 0.6717], ["Ga", "4a", 0.1166, 0.2838, 0.6729], ["Ga", "4a", 0.129, 0.6917, 0.3448], ["Ga", "4a", 0.1517, 0.2399, 0.3458], ["O", "4a", 0.0314, 0.4764, 0.6081], ["O", "4a", 0.0423, 0.2404, 0.8529], ["O", "4a", 0.047, 0.1729, 0.1944], ["O", "4a", 0.0921, 0.1338, 0.5157], ["O", "4a", 0.1798, 0.6578, 0.8443], ["O", "4a", 0.1974, 0.4706, 0.3193], ["O", "4a", 0.2058, 0.7455, 0.5223], ["O", "4a", 0.2037, 0.7946, 0.1789]], "relaxed_in": "r²SCAN", "starting_structure": "a measured one from the Crystallography Open Database"}, "ground_state": {"method": "r²SCAN", "program": "dft", "energy_above_hull_meV_per_atom": 0, "magnetic_order": "none"}, "notes_on_the_results": {"notes": ["The valence band comes within 0.02 eV of its top at Γ too.", "Two bands meet at the valence top."]}, "run_times": {"this_property": ["r²SCAN single point with band energies, 7 runs (56 atoms, 3×3×3 k-mesh): from 20 s (bands at 1 k-point) to 4.7 min (bands at 320 k-points) on 16 vCPUs (AMD EPYC), summing to 14 min.", "BoltzTraP2, band interpolation and Boltzmann transport (56 atoms, 19 bands, 232 irreducible k-points): 11 s on 4 vCPUs (AMD EPYC).", "Together these used 3.9 vCPU-hours."]}}